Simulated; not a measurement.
{"step": "SiBr3CH3* → SiBr2CH3* + Br*", "face": "C54-TiSi₂(111)", "about": "Part of a network of reactions for the thermal atomic layer deposition of TiSi2 on itself. The slab was cut from the crystal at rev-vdW-DF2's lattice (a = 4.805, b = 8.267, c = 8.541 Å), and is 6.9 Å thick, with its lowest 42% of atoms held and Si outermost. In rev-vdW-DF2 it had the lowest surface energy of 26 endings of 9 low-index faces that aren't polar, each in its smallest cell, at chemical potentials midway between those of the film's equilibria with its two neighbouring solids. In rev-vdW-DF2's tests of this slab with Cl, CO and an adatom, a finer k-mesh than the energies' moved an energy of adsorption by up to 0.01 eV (1.1%), a wider cell (where the site was the same) by 0.006 eV (0.5%), and more held layers by 0.04 eV (3.5%), where the percentages are of those energies' mean size. The film is taken to be this form of the crystal, though it may grow in another, or be amorphous.", "method": "Plane-wave PAW DFT in our DFT code. rev-vdW-DF2 made the structures and vibrations, from starts that learned potentials proposed, and r²SCAN+rVV10, optB88-vdW and RPBE are single points on those structures. optB88-vdW is close kin to rev-vdW-DF2, so their agreement shows little, and RPBE has no dispersion, so it binds large fragments too weakly. A star marks what is adsorbed. Each fragment is alone in its cell on a clean face, where a film that grows is crowded and rough. Energies are electronic, with no zero-point energy unless they say so. The slab is Ti24Si48, with its lowest 30 atoms held, in a cell of 1.36 nm² by 25 Å, with a dipole correction. Its k-mesh is 2×2 shifted for structures and 3×3 for energies, which are extrapolated from a Gaussian smearing of 0.2 eV. Each energy had a search for lower electronic states. rev-vdW-DF2's also tested for a magnet, and the other methods have spin only where it found one. Wavenumbers are with the slab held still, so by the reduced mass the stretch of a bond to one of its atoms is too low, by up to about half where that atom is much the lighter. Reactants and products are each at their lowest found, and apart, from runs that aren't among those timed here. For a metal complex that any cycle doses, a whole silane, H2, O2, O3 and N2O, that is only among the forms in which it lands from the gas. Free molecules and solids were relaxed in rev-vdW-DF2 too, in cells and meshes of their own, and each method has one cutoff for them and the slab. Atoms count as bonded within 1.22 times the sum of their covalent radii plus 0.1 Å, and hollows of different stacking aren't told apart.", "search": "The learned potential PET-MAD began 18 scans and 40 guesses with the bonds half made, and refined the lowest, which it also tried at 24 other places. Another learned potential climbed from 32 copies of the lowest tops. DFT tried 3 of the lowest paths, and a lower one may exist. Moves between sites and conformers are taken to be faster than the step. One calculator jumped between all these structures, which is the likely cause of any warning on its trajectory's energy.", "known_errors": ["Against 15 barriers of small molecules on Ru, Rh, Ir and NiAl, derived from measurements (three are those of functionals that match molecular beams, one of them RPBE), the mean absolute error was 0.41 eV (46% of the mean size) in rev-vdW-DF2, 0.50 (55%) in r²SCAN+rVV10, 0.35 (39%) in optB88-vdW and 0.16 (18%) in RPBE. On average rev-vdW-DF2 put the 7 from the gas 0.56 eV (77%) too low, the 5 splittings on the surface 0.29 eV (31%) too low and the 3 recombinations 0.28 eV (22%) too high. In rev-vdW-DF2, 29 differences between them of over 0.2 eV (0.87 on average) were 58% off, and 86% had the right sign. So rev-vdW-DF2 missed our pass mark (0.2 eV and 25%, with differences under 50% off and 85% right in sign). RPBE met it. Trends between faces are barely tested. No measured case had a halogen, a precursor or a large ligand, or was on Mo or a silicide.", "A random 162 steps were searched again on PET-MAD alone, about three times as hard and from another seed. In rev-vdW-DF2 its top was over 0.1 eV lower (about 14% of a typical barrier) in 24, and that much higher in 11. Only 10 of the lower ones were converged saddles that lead to the products, and those were at most 0.5 eV lower.", "As a test of the program alone, VASP made r²SCAN+rVV10 single points on the same structures for 1099 steps of smaller fragments without spin. Its barriers differed from our DFT code's by a mean 0.004 eV (0.6% of their mean size), and by at most 0.03."], "outcome": "The top is a saddle that was converged on DFT's forces, with a negative curvature along its mode. DFT relaxations from its two sides gave the structures before and after it. Those could stop at 0.05 eV/Å, so either may be a shelf and no true minimum.", "top_above_the_reactants_eV": {"rev-vdW-DF2": 0.49, "r²SCAN+rVV10": 0.6, "optB88-vdW": 0.54, "RPBE": 0.77, "range": "0.28 eV, 47% of their mean size (0.11 eV without RPBE)"}, "top_above_the_free_molecule_eV": {"rev-vdW-DF2": 0.01, "r²SCAN+rVV10": 0.12, "optB88-vdW": -0.06, "RPBE": 1.03, "range": "1.09 eV, 357% of their mean size (0.18 eV without RPBE)", "signs": "differ"}, "reaction_energy_eV": {"rev-vdW-DF2": -0.76, "r²SCAN+rVV10": -0.64, "optB88-vdW": -0.65, "RPBE": -0.29, "range": "0.47 eV, 80% of their mean size (0.12 eV without RPBE)", "signs": "agree"}, "rates": {"about": "By transition-state theory, at kT/h over the highest in free energy of the top and the two sides, with no tunnelling, diffusion or count of equivalent paths. Where two fragments meet, a constant is per site, and is to be multiplied by both coverages. The adsorbate's atoms vibrate harmonically on a rigid slab, with imaginary modes and those under 50 cm⁻¹ raised to that, which understates the entropy of what is loosely bound.", "°C": [200, 300, 400], "forward": {"rev-vdW-DF2_zero_point_change_to_the_top_eV": -0.02, "rev-vdW-DF2_prefactor_over_the_top_at_300_°C_per_s": "3.5e+12", "log10_rate_constant_per_s": {"rev-vdW-DF2": [7.6, 8.5, 9.1], "r²SCAN+rVV10": [6.3, 7.4, 8.2], "optB88-vdW": [7.0, 8.0, 8.7], "RPBE": [4.6, 6.0, 7.0], "range": [3.0, 2.5, 2.1], "range_without_RPBE": [1.3, 1.1, 0.9]}}, "backward": {"rev-vdW-DF2_zero_point_change_to_the_top_eV": 0.01, "rev-vdW-DF2_prefactor_over_the_top_at_300_°C_per_s": "2.6e+12", "log10_rate_constant_per_s": {"rev-vdW-DF2": [-1.0, 1.4, 3.0], "r²SCAN+rVV10": [-0.9, 1.5, 3.1], "optB88-vdW": [-0.3, 1.9, 3.5], "RPBE": [1.0, 3.0, 4.4], "range": [2.0, 1.6, 1.4], "range_without_RPBE": [0.7, 0.5, 0.5]}}, "from_the_gas": {"about": "Of an ideal gas that is trapped at every collision, and then either leaves or takes this step, on 15 sites a nm².", "collisions_per_site_and_s_at_10_Pa": [4800.0, 4400.0, 4000.0], "log10_chance_per_collision": {"rev-vdW-DF2": [-4.9, -4.7, -4.5], "r²SCAN+rVV10": [-6.1, -5.7, -5.4], "optB88-vdW": [-4.2, -4.1, -4.0], "RPBE": [-15.8, -13.7, -12.2], "range": [11.6, 9.6, 8.2], "range_without_RPBE": [1.9, 1.6, 1.4]}}}, "in_rev-vdW-DF2": {"apart": {"SiBr3CH3*": "no bond to the slab", "Br*": "Br to 1 Si and 1 Ti", "SiBr2CH3*": "Si to 1 Si and 1 Ti"}, "along_the_path": {"before": {"eV_against_the_top_on_the_structures_mesh": -0.45, "parting_Si5–Br8_Å": 2.23, "bonded": "no bond to the slab"}, "top": {"eV_against_the_top_on_the_structures_mesh": 0.0, "parting_Si5–Br8_Å": 2.42, "bonded": "Br to 1 Ti"}, "after": {"eV_against_the_top_on_the_structures_mesh": -0.83, "parting_Si5–Br8_Å": 3.69, "bonded": "Si to 1 Si; Br to 1 Si and 1 Ti"}}, "at_the_top": {"bonds_to_the_slab_Å": {"Br8–Ti(s)": [2.85]}, "own_bonds_Å": {"C1–H2": 1.1, "C1–H3": 1.1, "C1–H4": 1.1, "C1–Si5": 1.88, "Si5–Br6": 2.28, "Si5–Br7": 2.26, "Si5–Br8": 2.42}, "bader_charge_e": -0.28, "bader_charges_e": {"C1": -0.7, "H2": 0.03, "H3": 0.03, "H4": 0.03, "Si5": 2.15, "Br6": -0.63, "Br7": -0.64, "Br8": -0.57}, "work_function_eV": {"clean": 4.68, "with_it": 4.53}, "d_band_centre_of_the_bonded_atoms_when_clean_eV": 1.13, "largest_move_of_a_slab_atom_Å": 0.11, "wavenumbers_cm-1": "97i 13 23 32 43 48 70 85 100 179 188 211 217 345 402 674 784 792 1232 1398 1398 2948 3037 3040", "structure_Å": "C1 0.00 0.00 4.69; H2 1.01 -0.41 4.84; H3 0.01 1.08 4.91; H4 -0.70 -0.50 5.37; Si5 -0.55 -0.29 2.92; Br6 -0.56 -2.57 2.83; Br7 -2.61 0.67 2.87; Br8 1.19 1.06 1.93; Ti(s) 0.80 1.17 -0.89"}}, "notes": ["SiBr3CH3* is taken as it lands from the gas, with no full bond from its Si to the slab. A form with one may be much lower, and may be the one in which it lands on another face.", "In RPBE the reactant lies above the free molecule at this structure, so that method's rates here mean little."], "run_times": ["a search for a fragment's poses with the learned potential PET-MAD (80 atoms): 573 s on 16 vCPUs (AMD EPYC).", "a search for a step's saddles with the learned potential PET-MAD (80 atoms): 1,279 s on 16 vCPUs (AMD EPYC).", "rev-vdW-DF2 search for a saddle and its ends in our DFT code, with the learned potential PET-MAD choosing the steps, 2 runs (80 atoms): 541 to 664 s each on 16 vCPUs (AMD EPYC).", "rev-vdW-DF2 relaxation of a slab in our DFT code (72 atoms): 25 s on 16 vCPUs (AMD EPYC).", "rev-vdW-DF2 single point on a slab in our DFT code, with a search for lower electronic states, 3 runs (72 to 80 atoms): 14 to 335 s each on 16 vCPUs (AMD EPYC).", "r²SCAN+rVV10 single point on a slab in our DFT code, with a search for lower electronic states, 2 runs (72 to 80 atoms): 85 to 210 s each on 16 vCPUs (AMD EPYC).", "optB88-vdW single point on a slab in our DFT code, with a search for lower electronic states, 2 runs (72 to 80 atoms): 27 to 59 s each on 16 vCPUs (AMD EPYC).", "RPBE single point on a slab in our DFT code, with a search for lower electronic states, 2 runs (72 to 80 atoms): 19 to 50 s each on 16 vCPUs (AMD EPYC).", "searches for saddles and their ends with a learned potential, and not DFT (80 atoms): 24 s on one shared H100.", "rev-vdW-DF2 force constants of an adsorbate by finite differences in our DFT code, 2 runs (80 atoms): 312 to 591 s each on 16 vCPUs (AMD EPYC)."]}